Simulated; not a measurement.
{"material": "amorphous SiO₂/largely crystalline HfO₂ with an oxide layer of 75% Po and 25% Lu", "family": "dipole layers between amorphous silica and largely crystalline hafnia", "design": {"dopant": "Lu", "codopant": "Po", "share": 75}, "added_cations_1e14_per_cm2": {"Lu": 1.81, "Po": 5.44}, "method": "Learned potentials made this structure. NEP89 quenched the two films, and PET-MAD relaxed them, and then, with every mass set to 25 u, melted the middle of the stack at 5000 K, held it at 3200 K for 4.5 ps, cooled it to 1400 K in 9 ps and then to 100 K, and relaxed it. r²SCAN at 500 eV (PAW, Γ point, dipole correction) then relaxed it for up to 12 steps, towards 0.12 eV/Å. Atoms tagged 0 stayed where the potentials put them, and those tagged 2 moved as one body. The undoped stacks' and crystalline oxides' values were calculated beforehand in the DFT code, with the same PAW files. A threshold shift is the vacuum step of a blank, which is the same stack with a layer of HfO₂, less this stack's.", "check_against_measurements": "This method missed its check: for six elements, differences between mean shifts were 0.32 V off, where 0.25 was allowed and predicting no change gives 0.44. That supports a large change's direction, and not its size. The other quantities are unchecked. No measured shift was compared for Lu. No measured shift was compared for Po.", "limits": "There is no silicon channel, gate metal or fixed charge, and the layer was put at the interface by hand. The potentials have no explicit long-range electrostatics. PET-MAD's energies favour large dipoles more than r²SCAN's do, so it probably exaggerates differences between layers. The slab's free faces can set its gap. The melt's height is fixed by an assumed volume for each oxide, which the added thickness mostly repeats.", "note": "This is one small glass. Its step scatters from glass to glass by 0.6 to 1.2 V, depending on the layer, so only the mean of many is a prediction. A state's shares are as the DFT code divides it among the atoms, and another division would give other shares.", "zero_of_the_shifts": "The blank only adds HfO₂ to HfO₂, which should shift nothing, yet its vacuum step lies 0.26 ± 0.05 V from that of the stack with no layer, for an unknown cause. So the zero of these shifts is unsure by about that much, and those from the blank were mostly more negative than the measured ones.", "threshold_shift_of_all_cells_V": {"mean": -0.796, "standard_error": 0.071, "cells": 125, "mean_from_the_stack_with_no_layer": -0.527}, "r2SCAN": {"vacuum_step_hafnia_less_silica_eV": -0.788, "slab_gap_eV": 3.259, "highest_filled_state_shares": {"O": 0.94, "Si": 0.0, "Hf": 0.06, "Po": 0.0, "Lu": 0.0}, "lowest_empty_state_shares": {"O": 0.46, "Si": 0.01, "Hf": 0.1, "Po": 0.41, "Lu": 0.01}, "threshold_shift_V": -1.07, "largest_force_left_eV_per_angstrom": 0.093, "dopants": {"Lu": {"effective_coordination_number": 5.13, "oxygen_bond_angstrom": 2.235, "share_of_its_oxygens_on_Si": 0.3, "share_of_its_oxygens_on_Hf": 0.5}, "Po": {"effective_coordination_number": 3.74, "oxygen_bond_angstrom": 2.086, "share_of_its_oxygens_on_Si": 0.24, "share_of_its_oxygens_on_Hf": 0.72}}, "Si_O_Si_bridges": 43, "oxygens_on_one_Si": 10, "O_O_bonds": 0}, "structure_from_the_learned_potentials": {"cell_angstrom": [10.5, 10.5, 30.0], "elements": "O O Si O Si O O O O O Si Si O O O O O O O Si O O Si O O O O O Si O O O O Si O Si O Si O O Si O O O Si O O O Si O Si Si Si Si Si O O O O O O O O O Si Si Si Si O Si O Si Hf O O O Hf Hf O O O O O O Hf Hf O O O O O O O O O O O O O O O Hf Hf O O Hf Hf O O Hf Hf O O O Hf O O Hf Hf Hf O Hf O O O O O Hf O O Hf Hf O Hf O O O O Hf Hf O O Hf Hf Po Po Po O O O O O O Lu Po O O O O O Po O O Po O Lu O", "tags": "00010011011110000011101100110101000001010110010010111111110011111000000011221221212122212111122122222211211112222122112211212112221121111212111211111111111111111111111", "positions_angstrom": [[3.497, 2.172, 6.524], [4.709, 10.22, 8.85], [0.591, 2.062, 8.885], [7.548, 2.612, 9.75], [2.102, 1.363, 6.534], [1.678, 7.81, 5.426], [0.696, 2.035, 10.482], [2.913, 3.307, 10.982], [9.574, 1.588, 8.542], [8.424, 0.3, 10.729], [6.852, 4.064, 10.035], [9.095, 5.471, 11.874], [5.517, 3.838, 10.893], [1.025, 2.388, 5.868], [9.637, 4.157, 6.616], [4.038, 8.484, 6.078], [7.383, 0.137, 8.493], [5.687, 0.768, 6.684], [4.698, 7.72, 11.188], [4.043, 4.398, 11.273], [9.945, 6.216, 10.696], [10.448, 8.305, 9.159], [4.484, 1.001, 9.864], [7.772, 4.941, 11.049], [1.365, 6.654, 7.806], [8.922, 6.267, 8.237], [8.171, 8.121, 10.106], [2.327, 7.828, 10.079], [2.509, 8.99, 6.184], [0.502, 8.147, 13.844], [2.26, 10.498, 5.658], [2.961, 0.837, 10.367], [4.19, 7.248, 8.454], [8.236, 1.189, 9.361], [9.948, 6.637, 5.891], [6.011, 10.142, 7.825], [7.526, 5.428, 6.197], [3.785, 7.122, 10.017], [5.747, 3.474, 6.598], [3.053, 4.943, 18.746], [4.978, 2.168, 7.138], [8.766, 6.612, 13.021], [9.724, 4.224, 12.666], [4.911, 2.234, 8.781], [9.001, 5.64, 6.745], [6.782, 8.948, 12.013], [5.216, 6.1, 6.558], [1.629, 1.094, 8.082], [2.133, 1.938, 11.238], [0.963, 3.523, 8.245], [5.402, 8.292, 12.534], [9.348, 7.175, 9.516], [5.323, 0.659, 12.934], [3.716, 1.915, 15.432], [9.391, 8.007, 13.612], [3.663, 5.55, 10.228], [4.441, 1.396, 16.797], [1.966, 1.658, 12.78], [6.573, 4.87, 8.651], [2.074, 9.091, 7.736], [6.836, 0.89, 13.445], [5.286, 1.069, 11.302], [0.185, 10.336, 15.834], [4.427, 1.464, 14.035], [8.153, 9.272, 11.266], [6.244, 4.941, 7.044], [4.938, 7.596, 7.086], [1.471, 7.997, 8.732], [6.199, 8.6, 7.358], [1.042, 6.544, 6.207], [1.518, 5.007, 5.923], [0.704, 3.779, 6.643], [1.085, 1.087, 19.399], [4.692, 2.641, 20.162], [6.354, 6.483, 22.759], [9.854, 3.96, 22.569], [6.307, 3.978, 20.408], [8.104, 5.367, 23.051], [8.1, 9.246, 24.505], [8.126, 10.433, 20.929], [6.354, 3.958, 22.567], [7.952, 5.161, 20.851], [2.854, 6.482, 22.761], [9.237, 5.487, 17.812], [4.603, 5.368, 23.051], [1.102, 0.12, 23.037], [8.107, 6.808, 24.571], [10.407, 1.985, 18.179], [9.853, 1.239, 22.751], [7.744, 8.046, 20.225], [0.561, 7.758, 17.026], [7.842, 7.963, 17.589], [4.586, 5.154, 20.889], [4.601, 9.247, 24.509], [4.604, 6.807, 24.574], [1.326, 5.143, 20.751], [6.351, 9.211, 22.556], [4.602, 3.994, 24.52], [9.854, 6.485, 22.749], [4.602, 1.552, 24.566], [9.854, 9.214, 22.554], [6.354, 7.957, 24.142], [10.187, 1.856, 16.261], [2.603, 2.31, 18.75], [2.854, 9.208, 22.555], [4.431, 6.373, 19.056], [8.115, 6.312, 19.188], [1.328, 2.303, 20.885], [2.662, 9.126, 14.996], [1.103, 5.368, 23.05], [9.854, 7.955, 24.136], [1.104, 3.994, 24.522], [1.103, 1.551, 24.568], [10.101, 9.843, 18.771], [2.854, 7.957, 24.142], [2.853, 1.234, 22.75], [4.837, 8.055, 20.154], [4.234, 1.133, 18.846], [9.854, 2.701, 24.149], [6.353, 2.7, 24.148], [2.129, 1.424, 15.416], [1.614, 7.452, 15.38], [8.102, 3.993, 24.524], [6.886, 5.968, 15.766], [2.852, 3.958, 22.566], [4.512, 10.476, 20.864], [2.746, 10.274, 18.915], [4.602, 0.118, 23.035], [1.099, 6.806, 24.571], [6.353, 1.235, 22.753], [9.518, 9.096, 16.974], [2.794, 3.622, 20.403], [8.103, 1.552, 24.57], [2.983, 9.041, 20.472], [1.069, 9.961, 20.895], [8.48, 0.451, 16.869], [2.454, 7.399, 19.426], [1.102, 9.246, 24.508], [9.602, 9.037, 20.497], [8.103, 0.121, 23.036], [9.563, 1.787, 14.23], [0.596, 3.642, 15.964], [6.363, 9.51, 20.382], [2.853, 2.7, 24.145], [1.76, 4.359, 14.443], [6.382, 7.882, 16.055], [7.072, 1.833, 17.343], [4.032, 4.823, 12.8], [7.287, 2.731, 19.147], [4.675, 9.66, 13.05], [8.505, 3.05, 16.458], [4.856, 7.237, 17.279], [0.316, 5.86, 14.896], [5.283, 5.047, 14.429], [1.007, 5.979, 18.891], [5.535, 7.206, 13.73], [8.704, 8.283, 15.068], [2.926, 5.945, 15.154], [9.263, 9.126, 12.433], [6.094, 0.137, 18.708], [8.188, 2.517, 12.99], [6.255, 5.434, 18.9], [7.156, 3.885, 14.13], [1.406, 10.448, 14.079], [10.044, 7.142, 19.847], [8.945, 5.026, 15.771], [3.722, 3.549, 15.354]]}, "structure_after_r2SCAN": {"cell_angstrom": [10.5, 10.5, 30.0], "elements": "O O Si O Si O O O O O Si Si O O O O O O O Si O O Si O O O O O Si O O O O Si O Si O Si O O Si O O O Si O O O Si O Si Si Si Si Si O O O O O O O O O Si Si Si Si O Si O Si Hf O O O Hf Hf O O O O O O Hf Hf O O O O O O O O O O O O O O O Hf Hf O O Hf Hf O O Hf Hf O O O Hf O O Hf Hf Hf O Hf O O O O O Hf O O Hf Hf O Hf O O O O Hf Hf O O Hf Hf Po Po Po O O O O O O Lu Po O O O O O Po O O Po O Lu O", "tags": "00010011011110000011101100110101000001010110010010111111110011111000000011221221212122212111122122222211211112222122112211212112221121111212111211111111111111111111111", "positions_angstrom": [[3.497, 2.172, 6.524], [4.709, 10.22, 8.85], [0.591, 2.062, 8.885], [7.563, 2.614, 9.751], [2.102, 1.363, 6.534], [1.678, 7.81, 5.426], [0.706, 2.031, 10.475], [2.919, 3.332, 10.958], [9.574, 1.588, 8.542], [8.44, 0.29, 10.719], [6.876, 4.069, 10.022], [9.187, 5.416, 11.799], [5.544, 3.835, 10.877], [1.025, 2.388, 5.868], [9.637, 4.157, 6.616], [4.038, 8.484, 6.078], [7.383, 0.137, 8.493], [5.687, 0.768, 6.684], [4.797, 7.74, 11.105], [4.073, 4.399, 11.24], [10.022, 6.164, 10.616], [10.448, 8.305, 9.159], [4.495, 1.003, 9.854], [7.819, 4.94, 11.014], [1.365, 6.654, 7.806], [8.922, 6.267, 8.237], [8.173, 8.082, 10.093], [2.339, 7.841, 10.083], [2.509, 8.99, 6.184], [0.752, 8.106, 13.674], [2.26, 10.498, 5.658], [3.004, 0.855, 10.46], [4.19, 7.248, 8.454], [8.236, 1.189, 9.361], [9.948, 6.637, 5.891], [6.011, 10.142, 7.825], [7.526, 5.428, 6.197], [3.8, 7.14, 10.006], [5.747, 3.474, 6.598], [3.2, 4.772, 18.464], [4.978, 2.168, 7.138], [8.937, 6.574, 12.935], [9.785, 4.152, 12.577], [4.911, 2.234, 8.781], [9.001, 5.64, 6.745], [6.901, 8.927, 12.063], [5.216, 6.1, 6.558], [1.629, 1.094, 8.082], [2.125, 1.978, 11.268], [0.963, 3.523, 8.245], [5.48, 8.272, 12.471], [9.367, 7.16, 9.5], [5.408, 0.623, 12.832], [3.881, 1.858, 15.332], [9.629, 7.966, 13.464], [3.674, 5.574, 10.236], [4.737, 1.322, 16.596], [1.868, 1.777, 12.809], [6.573, 4.87, 8.651], [2.074, 9.091, 7.736], [6.888, 0.866, 13.409], [5.405, 1.047, 11.222], [0.361, 10.241, 15.493], [4.424, 1.424, 13.848], [8.232, 9.244, 11.238], [6.244, 4.941, 7.044], [4.938, 7.596, 7.086], [1.471, 7.997, 8.732], [6.199, 8.6, 7.358], [1.042, 6.544, 6.207], [1.518, 5.007, 5.923], [0.704, 3.779, 6.643], [1.256, 0.916, 19.119], [4.866, 2.479, 19.91], [6.508, 6.294, 22.484], [10.008, 3.772, 22.294], [6.481, 3.807, 20.158], [8.257, 5.179, 22.776], [8.253, 9.058, 24.229], [8.278, 10.252, 20.648], [6.507, 3.77, 22.292], [8.122, 4.993, 20.577], [3.007, 6.294, 22.485], [9.413, 5.4, 17.524], [4.756, 5.18, 22.776], [1.256, -0.068, 22.761], [8.26, 6.619, 24.296], [10.582, 1.826, 17.898], [10.006, 1.051, 22.476], [7.898, 7.862, 19.979], [0.738, 7.666, 16.837], [8.023, 7.899, 17.387], [4.743, 4.99, 20.608], [4.754, 9.059, 24.233], [4.757, 6.619, 24.299], [1.465, 4.957, 20.468], [6.504, 9.022, 22.28], [4.755, 3.805, 24.245], [10.007, 6.297, 22.474], [4.755, 1.364, 24.29], [10.007, 9.025, 22.278], [6.508, 7.769, 23.866], [10.365, 1.768, 15.986], [2.794, 2.122, 18.471], [3.007, 9.02, 22.279], [4.585, 6.181, 18.812], [8.274, 6.152, 18.941], [1.49, 2.136, 20.593], [2.941, 8.955, 15.028], [1.256, 5.18, 22.774], [10.007, 7.767, 23.861], [1.258, 3.806, 24.246], [1.256, 1.363, 24.292], [10.269, 9.711, 18.532], [3.007, 7.768, 23.866], [3.006, 1.046, 22.474], [4.99, 7.876, 19.881], [4.42, 0.945, 18.638], [10.007, 2.513, 23.874], [6.506, 2.512, 23.872], [2.338, 1.273, 15.399], [1.813, 7.321, 15.246], [8.255, 3.805, 24.248], [7.085, 5.945, 15.562], [3.005, 3.77, 22.29], [4.671, 10.302, 20.581], [2.928, 10.085, 18.64], [4.755, -0.07, 22.76], [1.252, 6.618, 24.296], [6.506, 1.047, 22.478], [9.694, 9.004, 16.739], [2.953, 3.451, 20.12], [8.256, 1.363, 24.294], [3.137, 8.861, 20.199], [1.234, 9.791, 20.622], [8.661, 0.319, 16.611], [2.615, 7.221, 19.158], [1.255, 9.058, 24.232], [9.76, 8.873, 20.243], [8.256, -0.067, 22.76], [9.585, 1.724, 14.036], [0.79, 3.539, 15.727], [6.527, 9.322, 20.123], [3.006, 2.512, 23.87], [1.934, 4.279, 14.248], [6.552, 7.825, 15.905], [7.291, 1.701, 17.155], [4.079, 4.808, 12.771], [7.514, 2.542, 18.963], [4.717, 9.639, 12.934], [8.682, 2.96, 16.266], [5.027, 7.086, 17.017], [0.506, 5.777, 14.674], [5.328, 5.06, 14.426], [1.149, 5.82, 18.646], [5.578, 7.196, 13.665], [8.904, 8.242, 14.885], [3.11, 5.822, 15.07], [9.445, 9.074, 12.287], [6.277, -0.042, 18.432], [8.207, 2.473, 12.877], [6.423, 5.241, 18.623], [7.219, 3.825, 14.034], [1.812, 10.287, 14.011], [10.204, 6.979, 19.592], [9.078, 4.921, 15.49], [3.853, 3.474, 15.253]]}, "run_times": ["melt and quench of 2 cells with the learned potential PET-MAD, 64 runs (167 atoms): 2,198 to 5,566 s each on 4 vCPUs (AMD EPYC, Intel Xeon).", "r²SCAN relaxation, 126 runs (167 atoms): 464 to 2,508 s each on 16 vCPUs (AMD EPYC, Intel Xeon).", "HSE06 single point, 4 runs (167 atoms): 649 to 1,400 s each on 16 vCPUs (AMD EPYC, Intel Xeon)."]}